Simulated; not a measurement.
{"formula": "Sc6ZnSn2", "space_group": "P-62m", "property": "a calculation that gave no result", "of": {"calculation": "magnetocrystalline anisotropy", "settings": {"functional": "r2SCAN", "self-consistent": false}}, "method": {"name": "magnetocrystalline anisotropy, for the crystal as relaxed in r²SCAN", "program": "dft"}, "notes": ["The remaining notes are on the crystal's structure and ground state.", "r²SCAN can give a metal moments that are too large, or that the real one lacks, and can choose the wrong order."], "structure": {"cell": {"a": 7.748, "c": 3.976}, "sites": [["Sc", "3f", 0.4043, 0, 0], ["Sc", "3g", 0.7548, 0, 0.5], ["Zn", "1a", 0, 0, 0], ["Sn", "2d", "1/3", "2/3", 0.5]], "relaxed_in": "r²SCAN", "starting_structure": "a calculated one from the Alexandria database"}, "ground_state": {"method": "r²SCAN", "program": "dft", "energy_above_hull_meV_per_atom": 25, "magnetic_order": "ferromagnetic"}, "notes_on_the_results": {"notes": ["The anisotropy is not settled, since the spins' response to spin–orbit coupling could not be solved."]}, "run_times": {"this_calculation": ["r²SCAN single point with force-theorem magnetic anisotropy, stopped by an error (9 atoms, 250 k-points, spin-polarised): 47 s on 16 vCPUs (AMD EPYC)."]}}